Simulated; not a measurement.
{"formula": "Y6CTe3S2", "space_group": "C2/m", "property": "band gap", "method": {"name": "HSE06, without phonons or spin–orbit coupling, but for the values that name the coupling", "program": "dft", "known_error": "In our tests HSE06 closed several narrow gaps, of up to 0.3 eV, and an optical one of 0.75 eV. A zero can also be false where the real crystal has a lower symmetry."}, "notes": ["The calculation keeps the crystal's symmetry, so it could miss a gap that needs orbitals or charges to order, or atoms to pair."], "structure": {"cell": {"a": 6.96, "b": 12.046, "c": 7.311, "beta": 108.45}, "sites": [["Y", "4i", 0.2382, 0, 0.7974], ["Y", "8j", 0.2191, 0.1535, 0.1973], ["C", "2a", 0, 0, 0], ["Te", "2d", 0, 0.5, 0.5], ["Te", "4h", 0, 0.1734, 0.5], ["S", "4g", 0, 0.3344, 0]], "relaxed_in": "r²SCAN", "starting_structure": "a calculated one from the Alexandria database"}, "values": {"band_gap_eV": 0.0, "band_gap_with_spin_orbit_eV": 0.0}, "ground_state": {"method": "r²SCAN", "program": "dft", "energy_above_hull_meV_per_atom": 16, "band_gap_eV": 0.0, "band_gap_with_spin_orbit_eV": 0.0, "magnetic_order": "none"}, "notes_on_the_results": {"notes": ["When HSE06 is made self-consistent with spin–orbit coupling, there is still no gap."]}, "run_times": {"this_property": ["HSE06 single point with band energies (12 atoms, 63 k-points, bands at 11 k-points): 39 s on 16 vCPUs (AMD EPYC).", "r²SCAN+SOC single point with band energies (12 atoms, 100 k-points, with a search for the band edges over many further k-points): 27 s on 16 vCPUs (AMD EPYC).", "HSE06+SOC single point with band energies (12 atoms, 63 k-points, bands at 3 k-points): 3.2 min on 32 vCPUs (AMD EPYC).", "Together these used 2.0 vCPU-hours."]}}